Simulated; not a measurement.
{"formula": "C18H20N8NiO2", "space_group": "P-1", "property": "relaxed structure and formation energy", "method": {"name": "r²SCAN+rVV10", "program": "dft", "known_error": "On molecular and organic crystals with hydrogen in our tests, none with a Hubbard U, it put 14 formation energies 0.1 eV per atom below their measured enthalpies, and made volumes 5% too small, on average. Its competing phases and elements may have used any of our builds. Put on one zero, their energies agreed within 0.13 meV per atom in nine of ten, but about one magnetic run in fifty ended in another state."}, "notes": ["The hull is built from a list of measured and predicted phases of these elements, in the same method. Most of those were relaxed by a learned potential and then loosely by DFT, which in a few left the potential's cell as it was.", "In our tests the cohesive energies of 22 transition metals missed by 0.4 eV per atom on average, and a compound carries its elements' errors in proportion.", "The formation energy leaves out zero-point energy, which matters with so much hydrogen, and in our tests those of compounds rich in N–H bonds lay 0.06 to 0.19 eV per atom below their measured enthalpies.", "The cohesive energy is relative to free atoms, and not to free molecules.", "An organic compound can lie far above the hull and still keep, since its bonds change only over high barriers.", "The groups are judged by their atoms' distances, and leave out bonds to metals.", "A label such as C1 counts that element's sites, in the structure's order.", "The formation energy is relative to ferromagnetic fcc Ni, graphite, O₂ molecules, N₂ molecules and H₂ molecules.", "Our list of phases has no other structure of this formula, so none was compared.", "In a crystal of molecules, the gap in r²SCAN+rVV10 was typically 35 to 45% narrower than by G₀W₀ in our tests."], "values": {"formation_energy_eV_per_atom": -0.103, "energy_above_hull_meV_per_atom": 203, "cohesive_energy_eV_per_atom": 4.89, "band_gap_eV": 2.03, "gap_is_direct": false, "least_direct_gap_eV": 2.17, "density_g_per_cm3": 1.64, "volume_Å3_per_atom": 9.09, "magnetic_order": "none", "covalent_groups_of_non_metals_per_formula_unit": {"CN": 4, "C14H20N4O2": 1}, "dimensions_of_bonding": 0, "is_polar": false, "nearest_neighbours_Å": {"O–H": 0.97, "N–H": 1.03, "C–H": 1.08, "C–N": 1.16, "C–C": 1.38, "Ni–C": 1.83}, "neighbours": {"Ni": "4 C (2 at 1.83 and 2 at 1.84 Å) [NiC₄ square]", "C1 and C4": "1 N at 1.16 to 1.17 Å and 1 Ni at 1.83 to 1.84 Å (N–C–Ni 178°)", "C2 and C3": "2 H at 1.09 Å (108 to 109° apart), 1 N at 1.46 Å and 1 C at 1.52 Å (N–C–C 109 to 110°)", "C5": "1 H at 1.09 Å, 1 O at 1.42 Å and 2 C at 1.52 Å", "C6": "2 N at 1.32 Å (122° apart) and 1 C at 1.47 Å", "C7 and C9": "1 H at 1.08 Å and 2 C at 1.38 to 1.40 Å (C–C–C 120°)", "C8": "3 C (2 at 1.40 and 1 at 1.47 Å)", "O": "1 H at 0.97 Å and 1 C at 1.42 Å", "N1 and N4": "1 C at 1.16 to 1.17 Å", "N2 and N3": "1 H at 1.03 Å and 2 C at 1.32 to 1.46 Å (C–N–C 122 to 123°)", "H1, H2, H3, H4, H5, H7 and H10": "1 C at 1.08 to 1.09 Å", "H6 and H8": "1 N at 1.03 Å, facing 1 N at 1.81 to 1.86 Å (N–H···N 168 to 172°)", "H9": "1 O at 0.97 Å, facing 1 N at 1.91 Å (O–H···N 170°)"}, "lowest_mixture_of_other_formulas": [{"formula": "NH3", "space_group": "P2_13", "share_of_atoms": 0.327, "formation_energy_eV_per_atom": -0.365, "structure_is_from": "the Materials Project"}, {"formula": "C", "share_of_atoms": 0.327}, {"formula": "NH4CH2O2N", "space_group": "Ibam", "share_of_atoms": 0.225, "formation_energy_eV_per_atom": -0.731, "structure_is_from": "the Materials Project"}, {"formula": "C3H6N6", "space_group": "P2_1/c", "share_of_atoms": 0.102, "formation_energy_eV_per_atom": -0.23}, {"formula": "Ni", "share_of_atoms": 0.02}], "energy_above_that_mixture_meV_per_atom": 203}, "structure": {"cell": {"a": 4.464, "b": 10.247, "c": 10.603, "alpha": 110.41, "beta": 100.82, "gamma": 89.9}, "sites": [["Ni", "1a", 0, 0, 0], ["C", "2i", 0.0978, 0.1691, 0.1394], ["C", "2i", 0.1612, 0.6435, 0.4628], ["C", "2i", 0.1493, 0.8574, 0.4055], ["C", "2i", 0.2349, 0.0505, 0.897], ["C", "2i", 0.2617, 0.7983, 0.5171], ["C", "2i", 0.2992, 0.6435, 0.2503], ["C", "2i", 0.3213, 0.6134, 0.0106], ["C", "2i", 0.4031, 0.5686, 0.122], ["C", "2i", 0.4186, 0.5454, 0.8893], ["O", "2i", 0.4148, 0.1815, 0.452], ["N", "2i", 0.16, 0.2751, 0.2309], ["N", "2i", 0.2454, 0.5748, 0.3298], ["N", "2i", 0.2626, 0.7778, 0.2827], ["N", "2i", 0.3884, 0.0787, 0.8316], ["H", "2i", 0.0861, 0.3693, 0.5462], ["H", "2i", 0.1002, 0.1481, 0.6179], ["H", "2i", 0.1654, 0.8521, 0.6075], ["H", "2i", 0.1769, 0.6995, 0.0177], ["H", "2i", 0.2351, 0.9656, 0.4358], ["H", "2i", 0.2335, 0.4675, 0.2914], ["H", "2i", 0.2741, 0.5944, 0.5339], ["H", "2i", 0.3617, 0.8315, 0.2329], ["H", "2i", 0.3389, 0.2037, 0.37], ["H", "2i", 0.3515, 0.5811, 0.8039]], "relaxed_in": "r²SCAN+rVV10", "before_relaxation": {"source": "a measured one from the Crystallography Open Database", "space_group": "P-1", "cell": {"a": 4.601, "b": 10.368, "c": 10.683, "alpha": 110.61, "beta": 99.75, "gamma": 90.16}, "sites": [["Ni", "1a", 0, 0, 0], ["C", "2i", 0.0933, 0.1718, 0.14], ["C", "2i", 0.1649, 0.6434, 0.4628], ["C", "2i", 0.1654, 0.856, 0.4084], ["C", "2i", 0.2276, 0.0521, 0.8942], ["C", "2i", 0.267, 0.7958, 0.5177], ["C", "2i", 0.3058, 0.6437, 0.2512], ["C", "2i", 0.3231, 0.6113, 0.0113], ["C", "2i", 0.4063, 0.5684, 0.1219], ["C", "2i", 0.4179, 0.5429, 0.8897], ["O", "2i", 0.4192, 0.186, 0.4522], ["N", "2i", 0.1515, 0.277, 0.2284], ["N", "2i", 0.2438, 0.5752, 0.3285], ["N", "2i", 0.2797, 0.7774, 0.2862], ["N", "2i", 0.3728, 0.081, 0.8282], ["H", "2i", 0.052, 0.3667, 0.5445], ["H", "2i", 0.0533, 0.1487, 0.6122], ["H", "2i", 0.1832, 0.8456, 0.6009], ["H", "2i", 0.2022, 0.687, 0.0194], ["H", "2i", 0.2391, 0.9542, 0.4407], ["H", "2i", 0.2503, 0.4848, 0.2978], ["H", "2i", 0.259, 0.599, 0.5262], ["H", "2i", 0.3323, 0.8204, 0.2349], ["H", "2i", 0.3555, 0.2068, 0.3838], ["H", "2i", 0.3631, 0.572, 0.8145]]}}, "measured": ["Measured at 173 K: a = 4.601 Å, b = 10.368 Å, c = 10.683 Å, α = 110.61°, β = 99.75° and γ = 90.16° (Dechambenoit et al., Chemical communications (Cambridge, England), 2007; COD 7102268). The relaxed volume is 5.0% smaller. In the measured cell, the relaxed fractional coordinates put every atom but H within 0.09 Å of its measured place, and every H within 0.22 Å. A measured place of H is often rough, above all where it was found with X-rays, which hardly see H and put it too near the atom that it is bonded to."], "notes_on_the_results": {"notes": ["DFT reaches this structure both by itself and after a learned potential has taken the relaxation's first steps. No distortion of lower symmetry was looked for, except any that an order of spins or orbitals brings, so the crystal may be unstable against one.", "Its volume ends 5% smaller than in the measured structure from which it began. The calculation leaves out thermal and zero-point expansion.", "The strongest bonds, judged by their lengths, form separate C₁₄H₂₀O₂N₄ and NiC₄N₄ groups, and the shortest contact between those is N–H at 1.81 Å. Between atoms other than H it is N–N at 2.83 Å.", "No moments survive from a start with parallel spins.", "The band gap is indirect, from the zone-boundary point k = (0.5, 0, −0.5) to Γ. The least direct gap lies at Γ. Here k is in the reciprocal axes of the conventional cell."]}, "run_times": {"relaxation_and_ground_state": ["The learned potential PET-OMat, first guess at the structure, which DFT may not use (49 atoms): 22 s on 4 vCPUs (Intel Xeon).", "r²SCAN+rVV10 single point, 2 runs (49 atoms, 20 k-points, spin-polarised): 10 to 11 s each on 16 vCPUs (AMD EPYC).", "r²SCAN+rVV10 relaxation, 5 runs (49 atoms): from 11 s (24 k-points, 2 steps) to 30 s (20 k-points, 14 steps) on 16 vCPUs (AMD EPYC), summing to 93 s.", "r²SCAN+rVV10 single point with band energies, 2 runs (49 atoms, 24 k-points): 6 s (bands at 31 k-points) and 18 s (bands at 69 k-points) on 16 vCPUs (AMD EPYC).", "Together these used 38 vCPU-minutes."]}}